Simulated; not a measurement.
{"formula": "AgIrF5", "space_group": "C2/c", "property": "band gap", "method": {"name": "HSE06, without phonons or spin–orbit coupling", "program": "The DFT code (and the DFT code for the ground state's spin–orbit coupling)", "known_error": "In our one test on a magnet of a 4d or 5d metal HSE06's gap was about 2 eV wider than the measured one, and in 44 magnetic insulators of 3d metals it missed by 0.7 eV on average."}, "notes": ["HSE06's band edges were sought on its k-mesh, at points where the ground state's bands lie at or near their edges, and where its own levels pointed to a narrower gap. So a place that symmetry doesn't fix is usually taken from those bands, and is only rough.", "Spin–orbit coupling, which is left out, may change this gap.", "An atomic sphere holds only a third to three quarters of a 4d or 5d ion's spin.", "Coordinates of k are in the reciprocal axes of the conventional cell.", "The remaining notes are on the crystal's structure and ground state.", "The magnetic orders were compared without spin–orbit coupling, which is strong on Ir, and can change which is lowest.", "r²SCAN can choose the wrong magnetic order, or give one to a crystal that really has none."], "caution": "The crystal's structure or ground state is in some doubt; see the notes after the results.", "values": {"band_gap_eV": 2.17, "gap_type": "indirect", "valence_top_at": "near k = (0, 0.4, 0.33)", "conduction_bottom_at": "zone-boundary point k = (1, 0, −0.5)", "least_direct_gap_eV": 2.23, "least_direct_gap_at": "near k = (0.77, 0.07, −0.04)", "band_gap_with_spin_orbit_eV": null, "sizes_of_the_largest_moments_within_atomic_spheres_μB": {"Ir": 0.52}}, "structure": {"cell": {"a": 8.687, "b": 6.869, "c": 7.46, "beta": 109.7}, "sites": [["Ag", "4e", 0, 0.478, 0.25], ["Ir", "4a", 0, 0, 0], ["F", "4e", 0, 0.1065, 0.25], ["F", "8f", 0.0686, 0.2631, 0.9772], ["F", "8f", 0.2217, 0.0839, 0.6223]], "relaxed_in": "r²SCAN", "starting_structure": "a calculated one from the Alexandria database"}, "ground_state": {"method": "r²SCAN", "program": "The DFT code, and the DFT code for spin–orbit coupling, in r²SCAN's locally collinear form", "energy_above_hull_meV_per_atom": 22, "band_gap_eV": 0.62, "band_gap_with_spin_orbit_eV": 0.62, "magnetic_order": "antiferromagnetic"}, "notes_on_the_results": {"notes": ["HSE06 with spin–orbit coupling isn't set up here for magnets. The change that the coupling makes in r²SCAN would leave a gap of 2.17 eV, but what it does to this partly filled shell there needn't hold in HSE06.", "The remaining notes are on the crystal's structure and ground state.", "The crystal lies 22 meV per atom above another structure of this formula, one built by analogy with a form of AgGeF₅, in space group C2/c too but with its atoms arranged differently.", "Spin–orbit coupling takes the ground state's largest spin moment from 0.47 to 0.32 μB.", "The two runs' gaps are 0.64 eV with the coupling and 0.64 eV without it, and the gap that is given adds that change to the ground state's own. With the coupling, single spins ended up to 18° from their starting order and axis, so its changes include that.", "With spin–orbit coupling, Ir's spin density can point many ways within each atom, and r²SCAN has no unique form for that. The run with it takes the locally collinear form, which follows the spin's direction at each point. The gap and Ir's spin can depend strongly on that choice, and on the code. The projected form, which is the DFT code's default and takes only the spin along one axis, tends to give narrower gaps, and the multicollinear form wider ones. None is known to be the most accurate."]}, "run_times": {"this_property": ["HSE06 single point with band energies (14 atoms, 45 k-points, bands at 6 k-points, spin-polarised): 44 s on 16 vCPUs (AMD EPYC)."]}}